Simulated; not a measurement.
{"formula": "Cs2LiAsS4", "space_group": "Fddd", "property": "Bader charges", "method": {"name": "r²SCAN+rVV10, with Bader's analysis of the density", "program": "our DFT code", "known_error": "In our tests on over 100 crystals, our DFT code's and VASP's mean charges of an element differed by 0.01 e in the median, and by about 0.3 e at most, in perchlorates, where our DFT code's match a calculation with all the electrons."}, "notes": ["A Bader charge is not an oxidation state: in a salt it's usually smaller, and in an alloy it also counts how the atoms share the space.", "Our own script averages the atoms' charges, and gives any maximum of the density on a bond between two like atoms of a non-metal or metalloid to those atoms.", "The remaining notes are on the crystal's structure and ground state.", "The gap in r²SCAN+rVV10 is typically 20 to 30% too narrow, by our tests."], "values": {"mean_charges_e": {"Cs": 0.84, "Li": 0.87, "As": 1.2, "S": -0.94}, "mean_basin_volumes_Å3": {"Cs": 39.6, "Li": 3.5, "As": 14.0, "S": 36.2}}, "structure": {"origin_choice": 2, "cell": {"a": 5.879, "b": 13.419, "c": 24.481}, "sites": [["Cs", "16g", 0.125, 0.125, 0.3015], ["Li", "8a", 0.125, 0.125, 0.125], ["As", "8b", 0.125, 0.125, 0.625], ["S", "32h", 0.0937, 0.2823, 0.8248]], "relaxed_in": "r²SCAN+rVV10", "starting_structure": "a calculated one from the Alexandria database"}, "ground_state": {"method": "r²SCAN+rVV10", "program": "our DFT code", "energy_above_hull_meV_per_atom": 30, "magnetic_order": "none"}, "notes_on_the_results": {"notes": ["The remaining notes are on the crystal's structure and ground state.", "The crystal lies 30 meV per atom above another structure of this formula, one from our own calculations in space group Fddd too but with its atoms arranged differently."]}, "run_times": {"this_property": ["Our DFT code, r²SCAN+rVV10 single point with Bader charges (16 atoms, 80 k-points): 17 s on 16 vCPUs (Intel Xeon)."]}}